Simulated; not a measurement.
{"formula": "VMnFeAl", "space_group": "F-43m", "property": "relaxed structure and formation energy", "method": {"name": "r²SCAN", "program": "dft", "known_error": "On magnetic metals in our tests, it missed measured formation enthalpies by 0.08 eV per atom and volumes by 2% on average. Its competing phases and elements may have used any of our builds. Put on one zero, their energies agreed within 0.13 meV per atom in nine of ten, but about one magnetic run in fifty ended in another state."}, "notes": ["A learned potential took the relaxation's first steps, and DFT finished it. No distortion of lower symmetry was looked for, except any that an order of spins or orbitals brings, so the crystal may be unstable against one.", "The hull is built from a list of measured and predicted phases of these elements, in the same method. Most of those were relaxed by a learned potential and then loosely by DFT, which in a few left the potential's cell as it was.", "In our tests the cohesive energies of 22 transition metals missed by 0.4 eV per atom on average, and a compound carries its elements' errors in proportion.", "The states at the Fermi level are averaged over about 0.1 eV.", "Our list of phases has no other structure of this formula, so none was compared.", "r²SCAN puts the magnetic metals Cr, Fe and Co too low in energy beside many of their compounds, so one that has been made can seem unstable, most of all where that element is among its competing phases. In our tests, the formation energies of CoSb, Co₂P, Zr₂Co, HfCo₂, FeGe, FeSi and Cr₃Si lay about 0.1 to 0.2 eV per atom above measured ones, but those of Pt's alloys with Cr or Fe (CrPt₃, FePt, FePt₃ and Fe₃Pt) lay about as far below.", "r²SCAN can give a metal moments that are too large, or that the real one lacks, and can choose the wrong order."], "values": {"formation_energy_eV_per_atom": -0.252, "energy_above_hull_meV_per_atom": 60, "cohesive_energy_eV_per_atom": 4.29, "band_gap_eV": 0.0, "states_at_fermi_level_per_eV_per_atom": 0.79, "unenhanced_sommerfeld_coefficient_mJ_per_K2_per_mol_of_atoms": 1.86, "density_g_per_cm3": 5.88, "volume_Å3_per_atom": 13.33, "magnetic_order": "ferrimagnetic", "kind_of_order_is_decided_in_this_method": true, "net_moment_μB_per_formula_unit": 4.08, "dimensions_of_bonding": 3, "is_polar": false, "nearest_neighbours_Å": {"Mn–Al": 2.59, "V–Fe": 2.59, "V–Mn": 2.59}, "neighbours": {"V": "4 Mn at 2.59 Å, 4 Fe at 2.59 Å and 6 Al at 2.99 Å", "Mn": "4 V at 2.59 Å, 4 Al at 2.59 Å and 6 Fe at 2.99 Å", "Fe": "4 V at 2.59 Å, 4 Al at 2.59 Å and 6 Mn at 2.99 Å", "Al": "4 Mn at 2.59 Å, 4 Fe at 2.59 Å and 6 V at 2.99 Å"}, "lowest_mixture_of_other_formulas": [{"formula": "Fe2VAl", "space_group": "Fm-3m", "share_of_atoms": 0.5, "formation_energy_eV_per_atom": -0.264, "structure_is_from": "the Materials Project"}, {"formula": "Mn2VAl", "space_group": "Fm-3m", "share_of_atoms": 0.5, "formation_energy_eV_per_atom": -0.359, "structure_is_from": "the Materials Project"}], "energy_above_that_mixture_meV_per_atom": 60}, "measured": ["Measured: saturation moment per atom 0.21 μB (quaternary Heusler with Fe/Mn disorder, 3 K, isothermal magnetization)."], "structure": {"cell": {"a": 5.974}, "sites": [["V", "4a", 0, 0, 0], ["Mn", "4c", 0.25, 0.25, 0.25], ["Fe", "4d", 0.75, 0.75, 0.75], ["Al", "4b", 0.5, 0.5, 0.5]], "relaxed_in": "r²SCAN", "before_relaxation": {"source": "a calculated one from the Open Quantum Materials Database", "space_group": "F-43m", "cell": {"a": 5.724}, "sites": [["V", "4a", 0, 0, 0], ["Mn", "4c", 0.25, 0.25, 0.25], ["Fe", "4d", 0.75, 0.75, 0.75], ["Al", "4b", 0.5, 0.5, 0.5]]}}, "notes_on_the_results": {"notes": ["The formation energy is relative to bcc V, antiferromagnetic δ-Mn (lower in r²SCAN than its usual form), ferromagnetic bcc Fe and fcc Al."]}, "run_times": {"relaxation_and_ground_state": ["The learned potential PET-OMat, first guess at the structure, which DFT may not use (4 atoms): 13 s on 4 vCPUs (AMD EPYC).", "r²SCAN single point, 5 runs (4 atoms, spin-polarised): from 7 s (9×9×9 k-mesh, light settings) to 16 s (6×6×6 k-mesh) on 4 vCPUs (AMD EPYC), summing to 55 s.", "r²SCAN relaxation (4 atoms, 9×9×9 k-mesh, spin-polarised, 4 steps): 16 s on 4 vCPUs (AMD EPYC).", "r²SCAN relaxation, 4 runs (spin-polarised): from 19 s (4 atoms, 16×16×16 k-mesh, 4 steps) to 58 s (8 atoms, 864 k-points, 5 steps) on 16 vCPUs (Intel Xeon), summing to 2.3 min.", "r²SCAN single point, 21 runs: from 4 s (4 atoms, 9×9×9 k-mesh, light settings) to 34 s (8 atoms, 864 k-points, spin-polarised) on 4 vCPUs (AMD EPYC), summing to 3.9 min.", "r²SCAN single point with band energies (4 atoms, 16×16×16 k-mesh, bands at 145 k-points, spin-polarised): 13 s on 4 vCPUs (AMD EPYC).", "Together these used 59 vCPU-minutes."]}}